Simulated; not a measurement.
{"formula": "Y6Ni2Bi", "space_group": "Immm", "property": "electric field gradients and quadrupole couplings", "method": {"name": "r²SCAN", "program": "our DFT code", "known_error": "In our tests on 74 crystals, 83 quadrupole couplings of various elements lay typically 10% from the measured ones, and within 25% four times in five, though small ones can be far off."}, "notes": ["The gradients are for atoms at rest. Vzz is the tensor's principal value of largest size. A coupling is the size of eQVzz/h, for the isotope's tabulated quadrupole moment Q (Stone, IAEA, INDC(NDS)-0833, 2021, and for Bi arXiv:2503.19488). A site's number counts its element's sites in the structure's order. The gradients are calculated with harder PAW data than usual, which can change the gradients at elements other than Bi by about a tenth.", "Spin–orbit coupling is left out, which can move the gradients at and beside Bi. In our tests it moved some heavy elements' by next to nothing, and Bi's in Bi₂Se₃ by over half."], "caution": "Some of these results are doubtful; see the notes after them.", "values": {"sites": {"Y1": {"Vzz_1e21_V_per_m2": -4.48, "asymmetry": 0.41}, "Y2": {"Vzz_1e21_V_per_m2": -1.16, "asymmetry": 0.5}, "Y3": {"Vzz_1e21_V_per_m2": -9.53, "asymmetry": 0.95}, "Ni1": {"Vzz_1e21_V_per_m2": 7.11, "asymmetry": 0.47, "isotope": "61Ni", "quadrupole_coupling_size_MHz": 27.9, "highest_NQR_line_MHz": 14.4}, "Ni2": {"Vzz_1e21_V_per_m2": 6.2, "asymmetry": 0.88, "isotope": "61Ni", "quadrupole_coupling_size_MHz": 24.3, "highest_NQR_line_MHz": 13.6}, "Bi1": {"Vzz_1e21_V_per_m2": 22.3, "asymmetry": 1.0, "isotope": "209Bi", "quadrupole_coupling_size_MHz": 228, "highest_NQR_line_MHz": 34.7}, "Bi2": {"Vzz_1e21_V_per_m2": 22.9, "asymmetry": 0.74, "Vzz_axis": "along a", "isotope": "209Bi", "quadrupole_coupling_size_MHz": 234, "highest_NQR_line_MHz": 37.2}}}, "structure": {"cell": {"a": 9.374, "b": 9.989, "c": 10.176}, "sites": [["Y", "8l", 0, 0.2868, 0.2208], ["Y", "8m", 0.1908, 0, 0.1739], ["Y", "8n", 0.3002, 0.3203, 0], ["Ni", "4g", 0, 0.1353, 0], ["Ni", "4i", 0, 0, 0.3747], ["Bi", "2b", 0, 0.5, 0.5], ["Bi", "2d", 0.5, 0, 0.5]], "relaxed_in": "r²SCAN", "starting_structure": "a calculated one from the Alexandria database"}, "ground_state": {"method": "r²SCAN", "program": "our DFT code", "energy_above_hull_meV_per_atom": 58, "magnetic_order": "none"}, "notes_on_the_results": {"notes": ["By Löwdin's projections, Bi1's p orbital along the axis of Vzz holds 1.26 electrons, and the two across it 1.32 each on average; Bi2's p orbital along the axis of Vzz holds 1.23 electrons, and the two across it 1.30 each on average. These counts move charge from anions to cations, so they compare only between sites with like neighbours, and to about 0.03 electron. In our tests an imbalance of under 0.2 electron followed the gradient poorly.", "The gradient at Ni1 and Ni2 is less sure than the known error says. In our repeats of gradients over 0.3 × 10²¹ V/m² that passed our other checks, our DFT code's and VASP's sizes differed by over a quarter at 17 of 48 sites of Ni and 12 of 44 of Ir, against 4% of all others.", "At Y1, Y2, Y3, Ni1 and Ni2, a coarser mesh of k-points may change the gradient by up to a quarter, or by 0.04 × 10²¹ V/m² where it is small.", "Where the asymmetry is near 1, Vzz's sign and axis say little."]}, "run_times": {"this_property": ["Our DFT code, r²SCAN single point with electric field gradients, 2 runs (18 atoms, 800 eV cutoff): 81 s (192 k-points) and 2.0 min (500 k-points) on 16 vCPUs (Intel Xeon).", "Our DFT code, r²SCAN single point (18 atoms, 192 k-points): 37 s on 16 vCPUs (Intel Xeon).", "Together these used 63 vCPU-minutes."]}}